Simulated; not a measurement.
{"formula": "CaNiH3BP2O10", "space_group": "C2/c", "property": "magnetic ordering temperature, exchange couplings and magnons", "method": {"name": "r²SCAN+U (U = 2.4 eV on Ni) fit to collinear orders' energies, with a classical Monte Carlo", "program": "The DFT code and UppASD 6.0.2", "known_error": "On oxides and fluorides with a U it was mostly too low, and came within a quarter of the measured ordering temperature for 7 of 9 in our first test but only 1 of 11 in a second, where it gave 0.1 to 2 times the measured one, and it was far too high for a ferromagnetic iodide."}, "notes": ["These values belong to the calculated collinear order, which may well not be the real one, and another order would have others.", "The couplings are from the energies of collinear orders, with the relaxed crystal held. 16 runs were made, in cells of up to 72 atoms. The k-meshes have 16 to 32 points.", "The magnons are from linear spin-wave theory without anisotropy.", "The Curie–Weiss temperature is much rougher than an ordering temperature, and can have the wrong sign where couplings compete.", "A coupling's neighbours are the number of such pairs that an atom of its first site has, on average.", "With the same couplings, quantum spins S would have mean-field and Curie–Weiss temperatures (S + 1)/S times as large as these classical ones.", "With a U the couplings and magnons may still be too strong. Classical spins order too low, which can hide that in the temperature.", "The remaining notes are on the crystal's structure and ground state.", "In our tests on oxides of divalent Mn or Ni, the gap in r²SCAN with a U was mostly too narrow, by up to 1.8 eV.", "r²SCAN+U can choose the wrong magnetic order, or give one to a crystal that really has none."], "caution": "Some of these results are doubtful; see the notes after them.", "values": {"neel_temperature_K": 14, "mean_field_temperature_K": 28, "curie_weiss_temperature_K": -28, "model_keeps_the_order": true, "magnon_bandwidth_meV": 7.3, "fastest_magnon_speed_km_per_s": 5.1, "slowest_magnon_speed_km_per_s": 0.38, "mean_spins_with_what_they_induce_μB": {"Ni": 2.0}, "chief_couplings": [{"pair": "Ni–Ni", "distance_Å": 5.17, "neighbours": 2, "spins": "opposed", "J_meV": -0.02}, {"pair": "Ni–Ni", "distance_Å": 6.18, "neighbours": 4, "spins": "opposed", "J_meV": -1.82}, {"pair": "Ni–Ni", "distance_Å": 9.16, "neighbours": 2, "spins": "parallel", "J_meV": 0.0}]}, "structure": {"cell": {"a": 10.275, "b": 8.308, "c": 9.156, "beta": 116.02}, "sites": [["Ca", "4e", 0, 0.1262, 0.25], ["Ni", "4c", 0.25, 0.25, 0], ["H", "4d", 0.25, 0.25, 0.5], ["H", "8f", 0.0149, 0.3253, 0.5828], ["B", "4e", 0, 0.5254, 0.25], ["P", "8f", 0.2168, 0.0664, 0.673], ["O", "8f", 0.0589, 0.3831, 0.8998], ["O", "8f", 0.1153, 0.4124, 0.2558], ["O", "8f", 0.1573, 0.1902, 0.5291], ["O", "8f", 0.1625, 0.1039, 0.7985], ["O", "8f", 0.1645, 0.1032, 0.1134]], "relaxed_in": "r²SCAN+U (U = 2.4 eV on Ni)", "starting_structure": "a measured one from the Crystallography Open Database"}, "ground_state": {"method": "r²SCAN+U", "program": "dft", "energy_above_hull_meV_per_atom": 0, "magnetic_order": "antiferromagnetic"}, "notes_on_the_results": {"notes": ["They are fitted to E = −Σ J e·e over pairs of unit vectors, so a positive J favours parallel spins. There are 7 couplings, out to 9.2 Å, which take in those of longer bonds. Of the couplings, 4 are too small to tell from none, and taken as none. The fit misses the energies by 0.00 meV per spin, where those energies span 7.3 meV per spin.", "All of one atom's couplings add up to: Ni +7.30 meV. In such a sum each counts as positive where it favours this order. In the model, parallel spins lie 7.3 meV per spin above this order, with the structure held.", "In the model this order is stable against every small turn, so no spiral, canting or other order lies lower.", "In one direction its order has next to no stiffness, since its layers or chains are hardly coupled or since couplings cancel, and a lone layer or chain of such spins never quite orders. So the Monte Carlo's figure is only an estimate: the temperature at which the order spreads across the finite sample that was simulated, or across one of its layers. Whether and where the real crystal orders would depend on its anisotropy and on quantum fluctuations, which are left out."]}, "run_times": {"this_property": ["r²SCAN+U single point, 16 runs (spin-polarised): from 14 s (36 atoms, 32 k-points) to 38 s (72 atoms, 18 k-points) on 16 vCPUs (AMD EPYC), summing to 6.6 min.", "UppASD, classical Heisenberg Monte Carlo temperature scan with the model's ground state and spin waves (2 spins and 8 couplings per cell, supercells of some thousands of spins): 20 s on 16 vCPUs (Intel Xeon).", "Together these used 1.9 vCPU-hours."]}}